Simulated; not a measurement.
{"formula": "InSeCl", "space_group": "P2_1/c", "property": "one free layer's structure and bands, and the energy to peel it off the crystal", "method": {"name": "r²SCAN+rVV10, with HSE06 for the gap that is marked so", "program": "dft", "known_error": "In our tests its exfoliation energies lay within the wide scatter of measurements for three crystals and 35% under the one measurement for a fourth, the gaps of 11 monolayers were on average a fifth narrower than tunnelling spectra give on a substrate (which itself narrows them), and the ionisation energies of three dichalcogenides were within 0.15 eV of the usual values on a substrate, so that with the narrow gaps their affinities came out 0.4 to 0.6 eV too large, while wide-gap BN's ionisation energy was 1.5 eV too small. Those tests were all without HSE06."}, "notes": ["X lies along the layer's a, and Y along its b.", "The layer's values leave out spin–orbit coupling.", "The shortest contact between the crystal's layers is Se–Se.", "The layer was relaxed with about 14 Å of vacuum between its images, keeping its symmetry, and wasn't tested for distortions or unstable vibrations. Its cell is converged to about 0.3% by its stress, with any steps made between relaxations in fixed cells.", "The space group and the ground state are the bulk crystal's, as are the sizes of the errors in the later notes, though their warnings about the method hold for the layer too.", "The remaining notes are on the crystal's structure and ground state.", "The gap in r²SCAN+rVV10 is typically 20 to 30% too narrow, by our tests."], "caution": "Some of these results are doubtful; see the notes after them.", "values": {"exfoliation_energy_meV_per_Å2": 13.2, "exfoliation_energy_meV_per_atom": 57, "layer_band_gap_eV": 2.87, "layer_gap_is_direct": null, "layer_least_direct_gap_eV": 2.94, "layer_least_direct_gap_at": "a point 0.9 of the way from Γ to X", "layer_band_gap_hse06_eV": 3.43, "layer_ionisation_energy_eV": 6.95, "layer_electron_affinity_eV": 4.09, "layer_magnetic_order": "none", "layer_thickness_between_outermost_nuclei_Å": 3.09, "layer_strain_when_freed_percent": {"least": -0.3, "greatest": -0.2}, "layer_spacing_in_the_crystal_Å": 6.14, "shortest_contact_between_layers_Å": 3.71}, "structure": {"free_layer": {"layer_group_in_its_standard_setting": "p2_1/b11", "cell": {"a": 6.874, "b": 7.492, "gamma": 90.0}, "columns": ["element", "x", "y", "height_Å"], "atoms": [["In", 0.276, 0.6261, -0.18], ["In", 0.776, 0.8739, -0.18], ["In", 0.224, 0.1261, 0.18], ["In", 0.724, 0.3739, 0.18], ["Se", 0.1117, 0.882, -1.545], ["Se", 0.6117, 0.618, -1.545], ["Se", 0.3883, 0.382, 1.545], ["Se", 0.8883, 0.118, 1.545], ["Cl", 0.0814, 0.376, -1.495], ["Cl", 0.5814, 0.124, -1.495], ["Cl", 0.4186, 0.876, 1.495], ["Cl", 0.9186, 0.624, 1.495]], "relaxed_in": "r²SCAN+rVV10"}, "bulk_crystal": {"cell": {"a": 6.665, "b": 7.503, "c": 6.893, "beta": 112.88}, "sites": [["In", "4e", -0.0278, 0.1257, 0.2659], ["Se", "4e", 0.2496, 0.6199, 0.9823], ["Cl", "4e", 0.2456, 0.1232, 0.0096]], "relaxed_in": "r²SCAN+rVV10", "starting_structure": "a calculated one, made by putting other elements into a structure from the Materials Project or the Crystallography Open Database and relaxing it with the learned potential PET-OMat"}}, "ground_state": {"method": "r²SCAN+rVV10", "program": "dft", "energy_above_hull_meV_per_atom": 0, "magnetic_order": "none"}, "notes_on_the_results": {"notes": ["The layer's gap comes out indirect, with its valence top at Γ and its conduction bottom at a point 0.9 of the way from Γ to X, but by under 0.1 eV, too little for the method to settle.", "In HSE06, by the DFT code, at the same positions and without spin–orbit coupling, the layer's gap is 3.43 eV, direct or nearly so. The crystal's gap in HSE06 is 2.90 eV.", "The remaining notes are on the crystal's structure and ground state.", "The crystal's relaxation moved far from the starting structure."]}, "run_times": {"this_property": ["r²SCAN+rVV10 single point, 7 runs (12 atoms): from 10 s (60 k-points) to 19 s (12 k-points, cell with vacuum) on 4 vCPUs (Intel Xeon), summing to 1.7 min.", "r²SCAN+rVV10 single point, 2 runs (12 atoms, 60 k-points): 5 to 6 s each on 16 vCPUs (AMD EPYC).", "r²SCAN+rVV10 relaxation in a fixed cell, 4 runs (12 atoms, 12 k-points, cell with vacuum): from 8 s to 13 s (both of those: 4 steps) on 16 vCPUs, summing to 38 s.", "r²SCAN+rVV10 single point with band energies, 2 runs (12 atoms, 12 k-points, cell with vacuum): 10 s (bands at 40 k-points) and 13 s (bands at 52 k-points) on 16 vCPUs (AMD EPYC).", "HSE06 single point with band energies (12 atoms, 12 k-points, bands at 3 k-points, cell with vacuum): 44 s on 32 vCPUs (Intel Xeon).", "HSE06 single point with band energies (12 atoms, 36 k-points, bands at 5 k-points): 13 s on 16 vCPUs (AMD EPYC).", "Together these used 53 vCPU-minutes."]}}